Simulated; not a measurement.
{"formula": "Y2RhSi3", "space_group": "P6_3/mmc", "property": "barrier to an atom's migration", "of": {"atom": "Si", "mechanism": "interstitial", "path": "the easiest that leads in all three directions"}, "method": {"name": "r²SCAN in a supercell, on paths from nudged elastic bands in the learned potential PET-MAD", "program": "The DFT code, with UPET 0.3.1 and ASE 3.30 for the paths", "known_error": ""}, "notes": ["The barrier is the least energy, above the lowest form of one isolated interstitial, at which the hops that were found join into one network in three directions. The energy to make the interstitial, its binding to other defects, and zero-point motion are left out.", "The supercell has 72 atoms and repeats every 11.4 Å, with the crystal's lattice held. The interstitial is neutral, since the crystal is a metal.", "The potential's own figures and the hops' lengths come from structures that the learned potential PET-MAD relaxed and DFT didn't. The potential was trained on r²SCAN.", "Within one search, any second potential only recalculates the energies, with no atom moved, and its figures aren't given here.", "The search follows a limited number of forms and hops, and can miss a lower path.", "Fixed settings of the search for hops, unless a run says otherwise: BFGS relaxes the defect's forms to 0.015 eV/Å or for 150 steps, whichever comes first. Each hop is first relaxed halfway along, in up to 5 of the roomiest ways past the atoms in between. Only hops that may bear on a barrier, and a few more, get a band, by one of those ways. Another way gets one only if its middle lies below that band's top, so a lower way can be missed. A band starts with 5 to 9 images between its ends, and has springs of 1 eV/Å² and the improved tangent. FIRE moves it to 0.3 eV/Å or for 25 steps, and then, with its top image climbing and looser limits for the others, to 0.04 eV/Å or for 80 steps. A band that passes a resting place is split there. A top image that hasn't settled is then moved on its own, by BFGS. A hop is given up if its ends relax to other places, if over 0.12 eV/Å is left on its top image, or if an atom jumps over 2.2 Å between images. In a larger cell BFGS relaxes each form and saddle to 0.01 eV/Å or for 110 steps, with a saddle kept from moving along its unstable mode, or along its band if none is found. It counts as lost there if its fastest atom's distance to one of its 4 nearest neighbours changes by over 0.3 Å. Any band still running 120 minutes into the search is stopped, and so is any relaxation at 180 minutes.", "Fixed settings of the denser bands in PET-MAD: up to 12 hops that still have no saddle, and may decide the easiest path or the barrier that was asked for, get such bands from two starts, and keep the lower. Those have 7 to 35 images between their ends, whatever number the run has set, and springs of 5 eV/Å². FIRE moves them whole for up to 250 steps, and only then do their top images climb, by BFGS. They are given up 220 minutes into the search, and in this potential the search's other two limits on time are 180 minutes longer than usual.", "Fixed settings of DFT's correction of a hop: it takes up to 10 quasi-Newton steps, which start from the potential's force constants and move no atom over 0.2 Å. They end once the next is predicted to change the energy by under 0.02 eV, or 0.06 after the last that is allowed, and that change is added. A saddle whose first forces reach 0.15 eV/Å (rms) is also tested by a step off it, if any step is left."], "caution": "Some of these results are doubtful; see the notes after them.", "structure": {"cell": {"a": 8.139, "c": 7.965}, "sites": [["Y", "2b", 0, 0, 0.25], ["Y", "6h", 0.4927, 0.9854, 0.25], ["Rh", "4f", "1/3", "2/3", 0.5282], ["Si", "12k", 0.1672, 0.3344, 0.5001]], "relaxed_in": "r²SCAN", "starting_structure": "a calculated one from the Materials Project"}, "values": {"barrier_in_all_three_directions_eV": 1.52, "hops_calculated_in_DFT": [{"between": "form A and form B", "length_Å": 3.16, "direction": "along ⟨1 −1 0⟩", "saddle_above_the_lowest_form_eV": 1.52}, {"between": "form A and form A", "atoms_move_by_Å": [3.49, 2.16], "saddle_above_the_lowest_form_eV": 1.52}], "energy_above_the_lowest_form_eV": {"form B": 0.0, "form A": 0.0, "form C": 0.39}, "neighbours_of_the_moving_atom": {"at_the_limiting_saddle": "4 Si at 2.40 Å and 2 Y at 2.54 to 2.57 Å", "nearest_other_atom_there": "Y at 3.40 Å", "nearest_Si_there_had_they_not_moved": "2.32 Å"}, "by_the_learned_potential_alone": {"barrier_in_all_three_directions_without_size_correction_eV": null, "energies_along_the_limiting_hop_without_size_correction_eV": [0.0, 0.09, 0.49, 1.24, 1.52, 1.5, 1.16, 0.35, 0.0], "limiting_hop_bows_by_Å": 0.6}}, "ground_state": {"method": "r²SCAN", "program": "dft", "energy_above_hull_meV_per_atom": 0, "magnetic_order": "none"}, "notes_on_the_results": {"notes": ["As the potential relaxes it in this supercell, without DFT, the interstitial can rest in several forms. Form A is at (0.46, 0.23, 0.25), with 2 Rh at 2.33 Å, 2 Si at 2.36 Å and 2 Y at 2.63 Å. Form B, which is as low, is at (0.22, 0.45, 0.25), with 2 Rh at 2.33 Å, 2 Si at 2.35 Å and 3 Y at 2.63 to 3.04 Å. Form C, which is 0.20 eV higher, is at (0.28, 0.64, 0.19), with 2 Rh at 2.22 Å, 2 Si at 2.59 Å and 3 Y at 2.63 to 2.84 Å.", "The path also needs 2 other kinds of hop, with lower saddles, which this calculation left to the potential. As the potential relaxes it, form C has equivalent places 0.6 Å apart, which the search counts as one. No saddle was sought for the step between them, so if the path needs that step, the barrier may be higher.", "The barrier isn't corrected for the strain between the defect and its periodic copies, which is often worth 0.1 eV. The potential's correction, from a cell of 288 atoms (18.1 Å), wasn't applied, since its energies shift there against each other by up to 0.30 eV, which is more than strain would explain, so the cell's size may matter more than usual. The potential's own barrier is about the same in both cells, at 1.52 and 1.52 eV.", "On the potential's interstitial and saddle, r²SCAN found forces of 0.12 eV/Å (rms). Relaxing them in r²SCAN moved atoms by up to 0.08 Å. That took 1 step for the interstitial and 1 step for the saddle.", "Of 16 candidate hops, the potential has a finished band for 11. The search dropped 5 of the 16 beforehand, for lying over about 5 eV halfway or for sliding to another resting place. With no correction for the cell's size, it has the limiting hop's top at 1.52 eV. The lowest hops that this calculation left to the potential are one from form B to form C, of 1.47 Å along ⟨2 −1 1⟩, with its top at 0.21 eV; one from form A to form A, of 2.58 Å along a, at 0.21 eV; one from form B to form B, of 2.69 Å along a, at 0.22 eV.", "The easiest path, which crosses the crystal along c, takes 1.17 eV, by a calculation that rests partly on structures which only the potential relaxed.", "The potential's own barrier has no value, since the interstitial's forms shift against each other by 0.29 eV between supercells of 72 and 288 atoms. Taken as they stand, its energies give 1.52 eV in this supercell."]}, "run_times": {"this_property": ["The learned potential PET-MAD, relaxations and nudged elastic bands for an interstitial's hops, then single points of the smaller cell in PET-OMat (73 atoms, at least 11 paths, minima and saddles relaxed again with 289 atoms): 41 min on 16 vCPUs (AMD EPYC).", "The learned potential PET-MAD, finite-difference Hessian to precondition DFT's steps, 5 runs (73 atoms): 63 to 73 s each on 4 vCPUs (AMD EPYC), summing to 5.6 min.", "r²SCAN single point, 10 runs (73 atoms, 50 k-points): 77 s to 2.1 min each on 16 vCPUs (AMD EPYC), summing to 17 min.", "Together these used 16 vCPU-hours."]}}